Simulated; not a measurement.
{"formula": "Sr3ZnIn2", "space_group": "Cmmm", "property": "plasma frequency and Fermi velocity", "method": {"name": "r²SCAN", "program": "The DFT code and BoltzTraP2 26.3.1", "known_error": "In our tests on 28 metals, its plasma frequencies missed the measured ones by 13% in the median and were mostly too high, most of all in the magnets Fe and FeSn, at 1.7 and 2.6 times the measured."}, "notes": ["BoltzTraP2 interpolated the bands from 1277 irreducible k-points. The sums over the Fermi surface are at 300 K, without spin–orbit coupling. The plasma frequency is Drude's, unscreened. All electrons are taken to have one mean free path λ, which isn't calculated. Correlations that make electrons heavier are left out."], "values": {"plasma_frequency_eV": 4.78, "rms_fermi_velocity_1e5_m_per_s": 6.94, "resistivity_times_mean_free_path_1e-16_ohm_m2": 16.0, "lowest_plasma_frequency_eV": 4.56, "highest_plasma_frequency_eV": 5.06, "resistivity_times_mean_free_path_along_best_axis_1e-16_ohm_m2": 14.2, "resistivity_times_mean_free_path_along_worst_axis_1e-16_ohm_m2": 17.2}, "structure": {"cell": {"a": 5.682, "b": 17.04, "c": 3.986}, "sites": [["Sr", "2a", 0, 0, 0], ["Sr", "4i", 0, 0.3399, 0], ["Zn", "2c", 0.5, 0, 0.5], ["In", "4j", 0, 0.1721, 0.5]], "relaxed_in": "r²SCAN", "starting_structure": "a calculated one from the Alexandria database"}, "ground_state": {"method": "r²SCAN", "program": "dft", "energy_above_hull_meV_per_atom": 38, "magnetic_order": "none"}, "notes_on_the_results": {"notes": ["The plasma frequency is 5.06 eV along c, 4.68 along b and 4.56 along a, with a root mean square of 4.78. On their own k-mesh, these sums have 0.58 states per eV and atom at the Fermi level.", "The resistivity times λ is 14.2 × 10⁻¹⁶ Ω m² along c, 16.9 along b and 17.2 along a, with a harmonic mean of 16.0."]}, "run_times": {"this_property": ["r²SCAN single point with band energies (6 atoms, 240 k-points, bands at 79 k-points): 12 s on 4 vCPUs (AMD EPYC).", "r²SCAN single point with band energies, 6 runs (6 atoms, 240 k-points): from 7 s (bands at 190 k-points) to 20 s (bands at 1,277 k-points) on 16 vCPUs (AMD EPYC), summing to 69 s.", "BoltzTraP2, band interpolation and Boltzmann transport, 4 runs (6 atoms, 5 bands): from 9 s (79 irreducible k-points) to 12 s (1,277 irreducible k-points) on 4 vCPUs (AMD EPYC), summing to 43 s.", "Together these used 22 vCPU-minutes."]}}